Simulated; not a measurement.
{"formula": "Ta2Co3Rh3", "space_group": "Pmmm", "property": "magnetic ordering temperature, exchange couplings and magnons", "method": {"name": "r²SCAN linear response, with a classical Monte Carlo", "program": "The DFT code and UppASD 6.0.2"}, "notes": ["The spins are turned slightly, with all the electrons free to relax, and the energy is mapped on E = −Σ J e·e over pairs of unit vectors, so a positive J favours parallel spins.", "The Curie–Weiss temperature is much rougher than an ordering temperature, and can have the wrong sign where couplings compete.", "A coupling's neighbours are the number of such pairs that an atom of its first site has, on average.", "An element's sites are numbered as they come in the structure.", "The values leave out spin–orbit coupling.", "The remaining notes are on the crystal's structure and ground state.", "r²SCAN puts the magnetic metals Cr, Fe and Co too low in energy beside many of their compounds, so one that has been made can seem unstable, most of all where that element is among its competing phases.", "r²SCAN can give a metal moments that are too large, or that the real one lacks, and can choose the wrong order."], "caution": "Some of these results are doubtful; see the notes after them.", "structure": {"cell": {"a": 3.708, "b": 3.769, "c": 7.68}, "sites": [["Ta", "2q", 0, 0, 0.2434], ["Co", "1b", 0.5, 0, 0], ["Co", "1e", 0, 0.5, 0], ["Co", "1g", 0, 0.5, 0.5], ["Rh", "1d", 0.5, 0, 0.5], ["Rh", "2t", 0.5, 0.5, 0.2421]], "relaxed_in": "r²SCAN", "starting_structure": "a calculated one from the Alexandria database"}, "values": {"curie_temperature_K": 333, "mean_field_temperature_K": 579, "curie_weiss_temperature_K": 537, "model_keeps_the_order": true, "magnon_bandwidth_meV": 496, "mean_spins_with_what_they_induce_μB": {"Co1": 0.87, "Co2": 1.1, "Co3": 1.49}, "chief_couplings": [{"pair": "Co1–Co2", "distance_Å": 2.64, "neighbours": 4, "J_meV": 26.7}, {"pair": "Co1–Co1", "distance_Å": 3.71, "neighbours": 2, "J_meV": -4.8}, {"pair": "Co1–Co1", "distance_Å": 3.77, "neighbours": 2, "J_meV": 17.6}, {"pair": "Co2–Co2", "distance_Å": 3.71, "neighbours": 2, "J_meV": 29.0}, {"pair": "Co2–Co2", "distance_Å": 3.77, "neighbours": 2, "J_meV": 0.5}, {"pair": "Co3–Co3", "distance_Å": 3.71, "neighbours": 2, "J_meV": 41.2}, {"pair": "Co3–Co3", "distance_Å": 3.77, "neighbours": 2, "J_meV": 10.4}, {"pair": "Co1–Co3", "distance_Å": 4.66, "neighbours": 8, "J_meV": 6.3}, {"pair": "Co2–Co3", "distance_Å": 5.34, "neighbours": 4, "J_meV": -7.1}]}, "ground_state": {"method": "r²SCAN", "program": "dft", "energy_above_hull_meV_per_atom": 20, "magnetic_order": "ferromagnetic"}, "notes_on_the_results": {"notes": ["In this calculation it is a metal. The moments on Ta (0.35 μB) and Rh1 (0.17 μB) count as induced, and not as spins. Induced moments are by Hirshfeld's partitioning.", "All of one atom's couplings add up to: Co1 +152, Co2 +158, Co3 +133 meV. The model fades them out between 12 and 24 Å, and each sum is of the faded ones, though the chief couplings are given whole.", "In the model this order is stable against every small turn, so no spiral, canting or other order lies lower.", "Pairs with the small moments of Co1 and Co2 carry 83% of the couplings. Such moments change their size as they turn, which the model leaves out, so the temperatures are rough.", "The magnons are from linear spin-wave theory without anisotropy, and the stiffness D of ħω = Dq² is 172 meV Å², the geometric mean of three principal values that run from 130 to 220. That is an exchange stiffness A of 2.2 pJ/m. But the long waves depend too much on distant couplings for that to be given as a value. The higher magnons would be broadened by the electrons' spin flips.", "The response is on a k-mesh of 1,000 points, with a smearing of 0.1 eV.", "A metal's distant couplings converge slowly. In our test on 142 metals of up to 16 atoms, by the force theorem, a k-mesh 1.5 times as fine, with the couplings faded out by 36 Å, changed the mean-field temperature by a median 1%. It changed those stiffnesses and magnon speeds that we would give as values by a median 3%, and one in ten by over 14%, and it reversed the order's stability against small turns in 9 of the metals."]}, "run_times": {"this_property": ["r²SCAN single point (8 atoms, 144 k-points, spin-polarised, light settings): 11 s on 4 vCPUs (AMD EPYC).", "r²SCAN single point with exchange couplings (8 atoms, 1,000 k-points, spin-polarised): 8.5 min on 16 vCPUs (Intel Xeon).", "UppASD, classical Heisenberg Monte Carlo temperature scan with the model's ground state and spin waves (3 spins and 2,399 couplings per cell, supercells of some thousands of spins): 6.1 min on 4 vCPUs (AMD EPYC).", "Together these used 2.7 vCPU-hours."]}}